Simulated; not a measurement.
{"formula": "C14H12N2NiO2", "space_group": "P2_1/c", "property": "refractive index and optical absorption", "method": {"name": "r²SCAN+rVV10 by independent particles, moved to HSE06's gap, without excitons, local fields, phonons or spin–orbit coupling", "program": "dft"}, "notes": ["The onsets rest on HSE06's gap, which is too narrow in such crystals, and leave out excitons, which lower a real edge and so take back much of that error, or reverse it. In our two tests, that gap lay 0.3 and 0.4 eV above the measured edge of absorption."], "caution": "Some of these results are doubtful; see the notes after them.", "values": {"refractive_index_at_long_wavelengths": 1.94, "electronic_permittivity": 3.75, "refractive_index_at_589_nm": 2.03, "refractive_index_at_589_nm_by_polarisation": {"at 24° from c": 1.65, "along b": 1.98, "at 28° from a": 2.39}, "birefringence_at_long_wavelengths": 0.624, "birefringence_at_589_nm": 0.739, "abbe_number": 12, "onset_of_direct_absorption_at_1_per_μm_eV": 3.0, "onset_above_band_gap_eV": 0.03, "onset_of_direct_absorption_at_10_per_μm_eV": 3.27, "direct_absorption_at_589_nm_per_μm": 0, "efficiency_of_an_ideal_solar_cell_0.5_μm_thick_by_direct_absorption_percent": 4.1}, "structure": {"cell": {"a": 12.601, "b": 5.769, "c": 7.835, "beta": 93.45}, "sites": [["N", "4e", 0.0864, 0.2508, 0.9786], ["H", "4e", 0.0548, 0.1165, 0.4063], ["H", "4e", 0.2223, 0.0553, 0.5153], ["H", "4e", 0.2197, 0.5805, 0.3221], ["H", "4e", 0.378, 0.1682, 0.6705], ["H", "4e", 0.4029, 0.6758, 0.4285], ["H", "4e", 0.4839, 0.0565, 0.3523], ["Ni", "2a", 0, 0, 0], ["C", "4e", 0.1826, 0.2179, 0.541], ["C", "4e", 0.1938, 0.6021, 0.6841], ["C", "4e", 0.2405, 0.1141, 0.1424], ["C", "4e", 0.256, 0.7571, 0.7881], ["C", "4e", 0.3451, 0.1654, 0.2039], ["C", "4e", 0.3582, 0.7014, 0.8471], ["C", "4e", 0.4041, 0.0115, 0.3051], ["O", "4e", 0.0975, 0.6643, 0.6341]], "relaxed_in": "r²SCAN+rVV10", "starting_structure": "a measured one from the Crystallography Open Database"}, "ground_state": {"method": "r²SCAN+rVV10", "program": "dft", "energy_above_hull_meV_per_atom": 174, "magnetic_order": "none"}, "notes_on_the_results": {"notes": ["The shift to HSE06's gap, of 1.16 eV, is probably set by d or f levels. It would then be false for the other transitions, and this spectrum far from the real one.", "Every transition is moved up by 1.16 eV, which makes the least direct gap 2.97 eV, as in HSE06. That is also its band gap.", "The transition across r²SCAN+rVV10's least direct gap, at Γ, is weak: its Kane energy 2|p|²/m is 0.06 eV, as a mean over polarisations. The first transition at that point whose mean Kane energy is 1 eV or more lies 1.89 eV higher.", "Some polarisation reaches 1 per μm at 2.97 eV, and each has done so by 3.65 eV. But they don't all reach it at once until 3.93 eV.", "Up to 10 eV, the mean ε₂, smoothed by 0.1 eV, has 5 peaks, of which the lowest in energy and the most prominent are 1.2 at 3.3 eV, 5.0 at 4.1 eV, 7.8 at 5.6 eV and 4.8 at 7.1 eV.", "Sunlight (AM1.5G) offers 2.0 mA/cm² above the band gap of 2.97 eV, of which a film 500 nm thick on a mirror, with no reflection at its front, absorbs 1.7. With only the radiative loss of a perfect absorber with that gap, a film's efficiency would be 4.1%.", "If this gap lies between the filled and the empty d levels of Ni, HSE06 may overstate it, since in pyrite it sets such levels over 1 eV farther apart than GW does (Zhang and Jiang, 2021, Front. Chem. 9, 747972). The onsets would then be too high, and the index too low.", "The remaining notes are on the crystal's structure and ground state.", "Its volume ends 7% smaller than in the measured structure from which it began. The calculation leaves out thermal and zero-point expansion.", "In our tests on crystals of molecules, so narrow a gap in r²SCAN+rVV10 was typically 40 to 50% narrower than HSE06's."], "on_the_method": {"known_error": "In our test on pyrite, in which so large a shift was set by d levels, this method put the edge of absorption over 1 eV too high."}}, "run_times": {"this_property": ["HSE06 single point with band energies (62 atoms, 18 k-points, bands at 6 k-points): 43 s on 32 vCPUs (Intel Xeon).", "r²SCAN+rVV10 single point with independent-particle optics (62 atoms, 32 k-points, 16-point k-mesh for the optics, 261 bands, k·p interpolation between the k-points): 71 s on 16 vCPUs (Intel Xeon).", "r²SCAN+rVV10 single point with independent-particle optics (62 atoms, 32 k-points, 1 k-point for the optics, 89 empty bands): 39 s on 16 vCPUs (Intel Xeon).", "Together these used 52 vCPU-minutes."]}}